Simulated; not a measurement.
{"formula": "EuYRh2B2N2", "space_group": "P4mm", "property": "Mössbauer parameters", "of": {"nucleus": "151Eu"}, "method": {"name": "r²SCAN", "program": "dft", "known_error": "In our tests its isomer shifts missed 26 measured ones by 1.3 mm/s on average, of a range of 14."}, "notes": ["The parameters are for atoms at rest. Velocities are for the γ ray of 21.54 keV. The coupling is eQVzz, for the ground level's tabulated quadrupole moment Q of +903 mb (Stone, IAEA, INDC(NDS)-0833, 2021).", "The isomer shift is against EuF₃, from the density at the nucleus by a straight line that is fitted to the measured shifts of 26 sites. It spreads the shifts of Eu(II) about half as widely again as they are measured. For Eu(III) it has held only in oxides and a fluoride. Beside Cl and Br, r²SCAN left that ion partly divalent, and its shift 4 mm/s too low. We haven't compared this nucleus's calculated couplings with measured ones.", "Spin–orbit coupling is left out, which can move the gradients at and beside Eu. In our tests it moved some heavy elements' by next to nothing, and Bi's in Bi₂Se₃ by over half.", "The gradients are those of the magnetic state, whose order, uneven filling of the orbitals or slight distortion can give a site a gradient or an asymmetry that the structure's symmetry forbids.", "In a metal, Eu that is really trivalent or of intermediate valence can come out too nearly divalent, with a shift that is several mm/s too low.", "The remaining notes are on the crystal's structure and ground state.", "r²SCAN puts Eu's filled 4f levels too high, which narrows the gap of a compound of divalent Eu or closes it, and its volume can be 5% too small. It also binds trivalent Eu too weakly, by about 0.6 eV for each Eu atom beyond its usual error, in our test against measurement.", "r²SCAN can choose the wrong magnetic order in a metal."], "caution": "The crystal's structure or ground state is in some doubt; see the notes after the results.", "values": {"sites": {"Eu": {"isomer_shift_mm_per_s": -5.8, "quadrupole_coupling_mm_per_s": null}}}, "structure": {"cell": {"a": 3.747, "c": 7.438}, "sites": [["Eu", "1a", 0, 0, 0], ["Y", "1b", 0.5, 0.5, 0.3311], ["Rh", "2c", 0.5, 0, 0.6651], ["B", "1a", 0, 0, 0.5159], ["B", "1b", 0.5, 0.5, 0.8236], ["N", "1a", 0, 0, 0.3205], ["N", "1b", 0.5, 0.5, 0.0184]], "relaxed_in": "r²SCAN", "starting_structure": "a calculated one from the Open Quantum Materials Database"}, "ground_state": {"method": "r²SCAN", "program": "dft", "energy_above_hull_meV_per_atom": 5, "magnetic_order": "ferromagnetic", "kind_of_order_is_decided_in_this_method": false}, "notes_on_the_results": {"notes": ["At Eu the calculation gives a quadrupole coupling eQVzz of −12.55 mm/s, from Vzz = −9.98 along c (towards a neighbouring N) and η = 0, with Vzz in 10²¹ V/m².", "No quadrupole coupling is given as a value, since the f shell isn't half full, and this calculation can't be relied on for which of its orbitals are filled.", "No hyperfine field is given, since in our tests at Eu and Gd its contact part was 3 to 8 times the whole measured field.", "The remaining notes are on the crystal's structure and ground state.", "The magnetic order is undecided, since the lowest states are too close to rank with confidence."]}, "run_times": {"this_property": ["r²SCAN single point with electric field gradients, 2 runs (8 atoms, spin-polarised): 2.3 min (1,728 k-points) and 3.8 min (3,872 k-points) on 16 vCPUs (Intel Xeon)."]}}